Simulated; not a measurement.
{"formula": "Ba3SrCa5", "space_group": "P6_3/mcm", "property": "magnetic ground state among collinear orders", "method": {"name": "r²SCAN", "program": "dft", "known_error": "On metals with no moment on V to Ni or in an f shell in our tests, it told rightly whether a magnet has a net moment or is an antiferromagnet in 4 of 7, gave moments to 7 of 18 that have no magnetic order, and made weak magnets' moments several times too large. Its competing phases and elements may have used any of our builds. Put on one zero, their energies agreed within 0.13 meV per atom in nine of ten, but about one magnetic run in fifty ended in another state."}, "notes": ["The moments are spins alone, and a site's is that within a sphere whose radius is about 0.4 of its atom's shortest bond.", "A label such as Ca2 counts that element's sites, in the structure's order."], "caution": "Some of these results are doubtful; see the notes after them.", "values": {"magnetic_order": "ferrimagnetic", "kind_of_order_is_decided_in_this_method": true, "net_moment_μB_per_formula_unit": 0.17, "magnetisation_T": 0.004, "site_moments_μB": {"Ba": {"from": -0.16, "to": 0.15}, "Sr": [0.15, -0.15], "Ca2": [0.04, 0.01, -0.08]}, "spin_polarisation_at_fermi_level_percent": -16, "list_of_orders": [{"order": "spins opposed in all of the Ba–Sr pairs at 4.38 Å, all of the Ba–Ba pairs at 5.48 Å and all at 6.69 Å (0.1 μB on Ba)", "energy_meV_per_magnetic_atom": -20}, {"order": "parallel spins on Sr with Ba opposed (0.1 μB on Ba)", "energy_meV_per_magnetic_atom": 0}, {"order": "no moments", "energy_meV_per_magnetic_atom": 66}]}, "structure": {"cell": {"a": 11.595, "c": 7.942}, "sites": [["Ba", "6g", 0.3408, 0, 0.25], ["Sr", "2b", 0, 0, 0], ["Ca", "4d", "1/3", "2/3", 0], ["Ca", "6g", 0.6672, 0, 0.25]], "relaxed_in": "r²SCAN", "starting_structure": "a calculated one from the Alexandria database"}, "ground_state": {"method": "r²SCAN", "program": "dft", "energy_above_hull_meV_per_atom": 48}, "notes_on_the_results": {"notes": ["By their coarse meshes of k-points, the list's energies can be several meV off.", "The polarisation is averaged over about 0.1 eV, and is negative since it favours the minority spin.", "Spins are parallel out to 3.97 Å, and opposed in all of the Ba–Sr pairs at 4.42 Å and in none of the Ba–Ba pairs at 5.42 Å. DFT often gives a metal weak moments that the real one lacks, so this one's may not be real.", "This is the lowest state found from seven collinear starts. The list's distances and energies, per magnetic atom, are from rougher runs with fewer k-points, on the structure relaxed from parallel spins. The order that ends lowest has all of Ba–Sr at 4.38 Å, none of Ba–Ba at 5.48 Å and half at 6.69 Å opposed. With the two compared states relaxed and with the full k-points, this state lies 50 meV per magnetic atom below parallel spins. The atoms that count as magnetic here are 2/3 of the Ba and all of the Sr.", "In its magnetic order, a distortion shifts atoms by up to 0.02 Å, which is averaged out in the structure that is given."]}}